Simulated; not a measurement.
{"formula": "FrSn2Cl5", "space_group": "I4/mcm", "property": "refractive index and optical absorption", "method": {"name": "r²SCAN+rVV10 by independent particles, moved to HSE06's gap, without excitons, local fields, phonons or spin–orbit coupling", "program": "dft", "known_error": "In our tests on 54 crystals with direct gaps over 1.2 eV, it missed the refractive index measured below the gap by 3% on average, while Abbe numbers were about a quarter too high, and absorption near the edge was often only half the measured."}, "notes": ["The onsets share the error of HSE06's gap. In our tests on 31 oxides and halides of Zn, Cd, Ga, In, Ge, Sn or Sb, HSE06's gap was nearly always narrower than the measured one, by 0.55 eV on average.", "The remaining notes are on the crystal's structure and ground state.", "Rough estimates, from structures that learned potentials relaxed, put some other structures of this formula higher, and DFT didn't calculate them.", "Nearly all the compounds of Fr from which the hull is built are copies of like elements' compounds, so a missing competing phase is likelier than usual.", "The gap of a halide in r²SCAN+rVV10 is typically 25 to 35% too narrow, by our tests."], "caution": "Some of these results are doubtful; see the notes after them.", "structure": {"cell": {"a": 8.096, "c": 15.142}, "sites": [["Fr", "4a", 0, 0, 0.25], ["Sn", "8h", 0.1808, 0.6808, 0], ["Cl", "4c", 0, 0, 0], ["Cl", "16l", 0.1626, 0.6626, 0.3773]], "relaxed_in": "r²SCAN+rVV10", "starting_structure": "a guess, made by putting other elements into another crystal's structure, with its cell estimated from like compounds, by learned potentials and a fit to DFT's volumes"}, "values": {"refractive_index_at_long_wavelengths": 2.01, "electronic_permittivity": 4.03, "refractive_index_at_589_nm": 2.08, "refractive_index_at_589_nm_by_polarisation": {"across c": 2.11, "along c": 2.03}, "birefringence_at_long_wavelengths": 0.063, "birefringence_at_589_nm": 0.088, "abbe_number": 17, "onset_of_direct_absorption_at_1_per_μm_eV": 3.93, "onset_above_band_gap_eV": 0.08, "onset_of_direct_absorption_at_10_per_μm_eV": 4.03, "direct_absorption_at_589_nm_per_μm": 0, "efficiency_of_an_ideal_solar_cell_0.5_μm_thick_by_direct_absorption_percent": 0.1}, "ground_state": {"method": "r²SCAN+rVV10", "program": "dft", "energy_above_hull_meV_per_atom": 0, "magnetic_order": "none"}, "notes_on_the_results": {"notes": ["Every transition is moved up by 0.56 eV, which makes the least direct gap 3.93 eV, as in HSE06. The band gap in HSE06 is 3.86 eV, and without phonons nothing is absorbed between the two.", "The transition across r²SCAN+rVV10's least direct gap, at Γ, is allowed: its Kane energy 2|p|²/m is 3.16 eV, as a mean over polarisations (4.7 across c and 0.00 along c). That is summed over the 2 transitions within about 0.03 eV of the lowest.", "Some polarisation reaches 1 per μm at 3.93 eV, and at 4.84 eV all of them do, a spread of 0.91 eV. By axis, it is first reached at 3.93 eV across c and 4.84 eV along c.", "Up to 11 eV, the mean ε₂, smoothed by 0.1 eV, has peaks of 3.3 at 4.1 eV and 6.9 at 6.0 eV.", "Spin–orbit coupling, which is left out, narrows the least direct gap by 0.07 eV, and may move the onsets by as much."]}, "run_times": {"this_property": ["HSE06 single point with band energies (16 atoms, 16 k-points, bands at 3 k-points): 17 s on 32 vCPUs (Intel Xeon).", "r²SCAN+rVV10 single point with independent-particle optics, 2 runs (16 atoms, 32 k-points): 76 s (1 k-point for the optics, 36 empty bands) and 17 min (87 empty bands, k·p interpolation between the k-points) on 4 vCPUs (Intel Xeon).", "Together these used 82 vCPU-minutes."]}}